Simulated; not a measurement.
{"material": "amorphous SiO₂/largely crystalline HfO₂ with an oxide layer of 50% La and 50% Tm", "family": "dipole layers between amorphous silica and largely crystalline hafnia", "design": {"dopant": "La", "codopant": "Tm", "share": 50}, "added_cations_1e14_per_cm2": {"La": 3.63, "Tm": 3.63}, "method": "Learned potentials made this structure. NEP89 quenched the two films, and PET-MAD relaxed them, and then, with every mass set to 25 u, melted the middle of the stack at 5000 K, held it at 3200 K for 4.5 ps, cooled it to 1400 K in 9 ps and then to 100 K, and relaxed it. r²SCAN in our DFT code at 500 eV (PAW, Γ point, dipole correction) then relaxed it for up to 12 steps, towards 0.12 eV/Å. Atoms tagged 0 stayed where the potentials put them, and those tagged 2 moved as one body. The undoped stacks' and crystalline oxides' values were calculated beforehand in our DFT code, with the same PAW files. A threshold shift is the vacuum step of a blank, which is the same stack with a layer of HfO₂, less this stack's. The learned potential is poor for open 4f shells, so it melted Lu in place of Tm, and only the DFT relaxation tells the two apart. There Tm is trivalent, with its 4f electrons held in the core, so their levels are left out of the gap.", "check_against_measurements": "This method missed its check: for six elements, differences between mean shifts were 0.32 V off, where 0.25 was allowed and predicting no change gives 0.44. That supports a large change's direction, and not its size. The other quantities are unchecked. No measured shift was compared for Tm.", "limits": "There is no silicon channel, gate metal or fixed charge, and the layer was put at the interface by hand. The potentials have no explicit long-range electrostatics. PET-MAD's energies favour large dipoles more than r²SCAN's do, so it probably exaggerates differences between layers. The slab's free faces can set its gap. The melt's height is fixed by an assumed volume for each oxide, which the added thickness mostly repeats.", "note": "This is one small glass. Its step scatters from glass to glass by 0.6 to 1.2 V, depending on the layer, so only the mean of many is a prediction. A state's shares are as our DFT code divides it among the atoms, and another division would give other shares.", "caution": "Some of these results are doubtful; see the notes after them.", "zero_of_the_shifts": "The blank only adds HfO₂ to HfO₂, which should shift nothing, yet its vacuum step lies 0.26 ± 0.05 V from that of the stack with no layer, for an unknown cause. So the zero of these shifts is unsure by about that much, and those from the blank were mostly more negative than the measured ones.", "threshold_shift_of_all_cells_V": {"mean": -0.441, "standard_error": 0.075, "cells": 128, "mean_from_the_stack_with_no_layer": -0.177}, "r2SCAN": {"vacuum_step_hafnia_less_silica_eV": -0.344, "slab_gap_eV": 4.128, "highest_filled_state_shares": {"Si": 0.0, "O": 0.94, "Hf": 0.05, "Tm": 0.0, "La": 0.0}, "lowest_empty_state_shares": {"Si": 0.29, "O": 0.65, "Hf": 0.0, "Tm": 0.03, "La": 0.02}, "threshold_shift_V": -0.277, "largest_force_left_eV_per_angstrom": 0.14, "dopants": {"La": {"effective_coordination_number": 5.44, "oxygen_bond_angstrom": 2.444, "share_of_its_oxygens_on_Si": 0.26, "share_of_its_oxygens_on_Hf": 0.58}, "Tm": {"effective_coordination_number": 4.68, "oxygen_bond_angstrom": 2.171, "share_of_its_oxygens_on_Si": 0.67, "share_of_its_oxygens_on_Hf": 0.13}}, "Si_O_Si_bridges": 41, "oxygens_on_one_Si": 14, "O_O_bonds": 0}, "structure_from_the_learned_potentials": {"cell_angstrom": [10.5, 10.5, 30.0], "elements": "Si O O Si Si O O O O Si O O O Si O Si O Si O O O O Si O Si Si Si Si O O Si O O O Si Si Si Si O O O O Si O O O Si O O O O O O O O Si O O O O O O O O O Si O Si O Si O Si O O O Hf O O Hf O Hf Hf Hf O O Hf Hf O Hf O O O Hf O Hf O O O O O Hf Hf O O Hf O Hf O O O O O O Hf Hf O O Hf O O O O O Hf O Hf O O O Hf O Hf O O O Hf Hf O O Hf O O O O Tm La O O O O Tm La O Tm O O O O La Tm O O La O", "tags": "01111010111010101101110001110011001101001000010100111111110111100010000121221121212121122221121111212221221111211112212212112222221221121211212111111111111111111111", "positions_angstrom": [[6.169, 8.598, 8.826], [3.479, 1.888, 12.548], [10.115, 3.14, 10.1], [8.833, 10.247, 11.235], [8.682, 4.295, 13.326], [3.147, 6.063, 7.067], [7.208, 4.119, 12.705], [7.966, 6.501, 6.323], [5.316, 8.062, 10.087], [6.738, 9.346, 13.059], [9.037, 2.813, 13.905], [3.481, 0.656, 8.486], [5.752, 6.056, 11.808], [1.668, 5.991, 7.757], [5.357, 8.462, 12.678], [1.436, 3.488, 6.458], [8.923, 7.738, 16.49], [4.024, 6.53, 17.159], [7.749, 8.847, 9.017], [4.923, 4.542, 13.853], [5.014, 1.193, 10.508], [0.932, 7.2, 11.835], [9.06, 3.06, 6.803], [9.16, 4.525, 7.448], [2.323, 1.757, 8.674], [0.344, 3.784, 11.381], [5.703, 4.582, 12.412], [1.919, 6.391, 10.86], [2.502, 4.258, 5.444], [5.231, 5.897, 5.667], [8.714, 7.784, 9.824], [0.686, 2.611, 12.536], [0.892, 1.212, 9.196], [1.892, 6.64, 9.237], [4.974, 7.402, 11.493], [10.119, 1.661, 13.438], [6.396, 6.218, 6.81], [3.285, 9.299, 16.285], [6.425, 4.864, 7.748], [9.197, 1.808, 7.837], [0.235, 8.103, 14.385], [5.918, 7.503, 7.666], [6.14, 3.351, 7.171], [2.119, 2.193, 7.122], [5.834, 2.175, 8.24], [2.916, 2.672, 9.919], [3.899, 4.96, 6.094], [6.27, 3.442, 15.928], [10.445, 3.09, 5.863], [4.702, 3.563, 6.422], [6.522, 6.068, 15.427], [3.168, 7.612, 16.242], [9.702, 4.693, 12.084], [1.618, 4.779, 11.128], [3.354, 6.993, 11.542], [4.025, 2.352, 11.11], [4.911, 3.695, 11.337], [8.78, 0.878, 10.114], [7.493, 2.953, 6.288], [1.888, 5.808, 14.385], [8.196, 6.943, 11.061], [9.648, 8.942, 10.669], [6.272, 0.055, 13.983], [9.209, 6.753, 8.654], [0.376, 6.528, 6.836], [5.028, 0.92, 8.905], [7.314, 9.887, 11.624], [9.854, 1.72, 9.319], [5.696, 10.062, 8.405], [9.309, 6.097, 7.206], [1.32, 4.409, 7.817], [5.604, 4.77, 15.373], [7.193, 9.996, 22.738], [8.964, 6.075, 20.693], [1.94, 2.261, 24.503], [5.444, 3.632, 23.028], [5.324, 6.166, 20.669], [4.117, 0.572, 19.195], [3.695, 6.216, 24.131], [1.863, 8.601, 20.895], [1.943, 3.631, 23.03], [5.413, 9.4, 18.78], [8.942, 8.882, 23.031], [5.499, 8.704, 20.754], [5.446, 5.071, 24.554], [8.913, 9.886, 19.017], [0.146, 7.275, 20.436], [7.192, 7.47, 22.546], [0.195, 6.218, 24.131], [0.19, 7.47, 22.546], [8.943, 7.512, 24.504], [5.389, 7.278, 17.583], [1.85, 9.855, 19.149], [5.445, 10.321, 24.553], [1.87, 4.602, 19.25], [2.058, 9.905, 17.102], [8.917, 8.602, 20.856], [0.244, 5.876, 18.794], [1.94, 7.511, 24.506], [4.727, 9.926, 16.775], [1.942, 8.882, 23.032], [7.195, 6.217, 24.13], [3.688, 7.47, 22.547], [0.17, 0.712, 18.732], [0.193, 0.968, 24.128], [0.193, 9.995, 22.74], [0.161, 1.933, 20.413], [1.956, 6.021, 20.699], [6.78, 0.428, 19.126], [3.109, 9.517, 14.642], [0.189, 2.219, 22.544], [3.187, 6.019, 18.45], [8.758, 0.052, 17.056], [8.951, 4.674, 19.181], [7.412, 6.654, 17.137], [8.943, 10.32, 24.554], [3.687, 2.219, 22.545], [7.327, 2.023, 20.35], [0.195, 4.746, 22.741], [1.944, 10.32, 24.555], [1.901, 3.366, 20.904], [5.44, 2.262, 24.499], [0.826, 3.786, 16.098], [3.662, 7.162, 20.455], [1.946, 5.069, 24.556], [3.694, 0.968, 24.129], [8.94, 2.262, 24.5], [3.694, 4.746, 22.741], [5.441, 7.512, 24.502], [8.944, 3.633, 23.028], [8.955, 0.768, 20.56], [7.194, 0.969, 24.127], [3.692, 9.995, 22.741], [8.95, 3.351, 20.905], [1.894, 0.828, 20.591], [5.443, 8.883, 23.03], [3.574, 2.068, 20.414], [7.189, 2.222, 22.544], [5.467, 2.797, 20.731], [7.11, 7.122, 20.461], [8.944, 5.071, 24.554], [7.347, 8.366, 18.719], [7.194, 4.748, 22.738], [0.146, 8.661, 18.923], [4.304, 0.677, 14.09], [0.163, 6.103, 16.164], [0.194, 3.345, 18.912], [0.035, 0.966, 14.812], [7.851, 2.915, 18.636], [3.523, 8.565, 18.968], [2.149, 7.698, 13.708], [2.426, 3.633, 14.547], [3.824, 2.025, 15.548], [9.429, 7.128, 12.779], [8.818, 5.045, 17.113], [9.001, 5.561, 14.242], [7.224, 5.727, 18.933], [8.013, 8.581, 13.731], [9.681, 2.292, 16.871], [9.324, 9.457, 15.317], [3.355, 3.216, 18.753], [4.226, 5.151, 16.25], [5.119, 2.127, 17.404], [9.595, 0.427, 12.508]]}, "structure_after_r2SCAN": {"cell_angstrom": [10.5, 10.5, 30.0], "elements": "Si O O Si Si O O O O Si O O O Si O Si O Si O O O O Si O Si Si Si Si O O Si O O O Si Si Si Si O O O O Si O O O Si O O O O O O O O Si O O O O O O O O O Si O Si O Si O Si O O O Hf O O Hf O Hf Hf Hf O O Hf Hf O Hf O O O Hf O Hf O O O O O Hf Hf O O Hf O Hf O O O O O O Hf Hf O O Hf O O O O O Hf O Hf O O O Hf O Hf O O O Hf Hf O O Hf O O O O Tm La O O O O Tm La O Tm O O O O La Tm O O La O", "tags": "01111010111010101101110001110011001101001000010100111111110111100010000121221121212121122221121111212221221111211112212212112222221221121211212111111111111111111111", "positions_angstrom": [[6.169, 8.598, 8.826], [3.419, 1.815, 12.516], [10.057, 3.174, 10.025], [8.759, 10.218, 11.27], [8.477, 4.242, 13.261], [3.147, 6.063, 7.067], [7.012, 4.033, 12.652], [7.966, 6.501, 6.323], [5.27, 8.044, 10.055], [6.608, 9.35, 12.985], [8.874, 2.77, 13.843], [3.481, 0.656, 8.486], [5.647, 6.06, 11.807], [1.668, 5.991, 7.757], [5.215, 8.501, 12.615], [1.436, 3.488, 6.458], [8.549, 7.749, 16.333], [3.605, 6.424, 16.957], [7.749, 8.847, 9.017], [4.643, 4.475, 13.709], [4.992, 1.186, 10.502], [0.799, 7.139, 11.767], [9.06, 3.06, 6.803], [9.16, 4.525, 7.448], [2.323, 1.757, 8.674], [0.226, 3.791, 11.349], [5.528, 4.561, 12.34], [1.839, 6.357, 10.841], [2.502, 4.258, 5.444], [5.231, 5.897, 5.667], [8.672, 7.762, 9.822], [0.544, 2.578, 12.453], [0.892, 1.212, 9.196], [1.892, 6.64, 9.237], [4.871, 7.4, 11.459], [10.019, 1.668, 13.405], [6.396, 6.218, 6.81], [2.844, 9.194, 16.074], [6.425, 4.864, 7.748], [9.197, 1.808, 7.837], [0.031, 8.028, 14.308], [5.918, 7.503, 7.666], [6.14, 3.351, 7.171], [2.119, 2.193, 7.122], [5.834, 2.175, 8.24], [2.882, 2.671, 9.903], [3.899, 4.96, 6.094], [6.021, 3.434, 15.798], [10.445, 3.09, 5.863], [4.702, 3.563, 6.422], [6.155, 6.071, 15.221], [2.776, 7.488, 15.974], [9.531, 4.645, 12.039], [1.51, 4.755, 11.089], [3.256, 6.967, 11.526], [3.966, 2.316, 11.102], [4.799, 3.7, 11.216], [8.836, 0.865, 10.169], [7.493, 2.953, 6.288], [1.462, 5.608, 14.295], [8.072, 6.892, 10.988], [9.565, 8.896, 10.737], [6.178, 0.035, 13.952], [9.209, 6.753, 8.654], [0.376, 6.528, 6.836], [5.028, 0.92, 8.905], [7.206, 9.922, 11.564], [9.854, 1.72, 9.319], [5.696, 10.062, 8.405], [9.309, 6.097, 7.206], [1.32, 4.409, 7.817], [5.309, 4.719, 15.212], [6.671, 9.81, 22.502], [8.43, 5.93, 20.503], [1.417, 2.075, 24.267], [4.922, 3.446, 22.792], [4.816, 6.008, 20.428], [3.557, 0.378, 18.984], [3.173, 6.03, 23.895], [1.372, 8.417, 20.66], [1.421, 3.445, 22.794], [4.913, 9.267, 18.56], [8.42, 8.696, 22.794], [5.024, 8.56, 20.518], [4.924, 4.884, 24.318], [8.474, 9.723, 18.788], [-0.339, 7.095, 20.209], [6.67, 7.284, 22.31], [-0.327, 6.031, 23.895], [-0.332, 7.283, 22.31], [8.421, 7.326, 24.268], [4.95, 7.184, 17.4], [1.417, 9.71, 18.956], [4.923, 10.135, 24.317], [1.354, 4.364, 18.818], [1.566, 9.711, 16.872], [8.419, 8.453, 20.613], [-0.308, 5.741, 18.618], [1.418, 7.325, 24.27], [4.288, 9.787, 16.545], [1.42, 8.695, 22.796], [6.673, 6.031, 23.894], [3.166, 7.283, 22.311], [-0.255, 0.574, 18.528], [-0.329, 0.782, 23.892], [-0.329, 9.809, 22.504], [-0.315, 1.765, 20.221], [1.455, 5.817, 20.377], [6.243, 0.336, 18.864], [2.751, 9.46, 14.446], [-0.333, 2.033, 22.308], [2.674, 5.889, 18.155], [8.367, 0.056, 16.837], [8.423, 4.563, 18.996], [7.026, 6.618, 16.934], [8.421, 10.134, 24.318], [3.164, 2.033, 22.308], [6.847, 1.845, 20.158], [-0.327, 4.56, 22.505], [1.422, 10.134, 24.318], [1.374, 3.18, 20.613], [4.918, 2.076, 24.263], [0.85, 3.976, 16.62], [3.119, 6.952, 20.211], [1.424, 4.883, 24.319], [3.172, 0.782, 23.893], [8.418, 2.076, 24.264], [3.171, 4.559, 22.504], [4.919, 7.326, 24.266], [8.421, 3.447, 22.792], [8.464, 0.594, 20.31], [6.672, 0.782, 23.891], [3.17, 9.809, 22.504], [8.408, 3.187, 20.69], [1.397, 0.635, 20.433], [4.92, 8.697, 22.793], [3.046, 1.898, 20.193], [6.667, 2.035, 22.307], [4.965, 2.587, 20.456], [6.587, 6.993, 20.232], [8.422, 4.885, 24.318], [6.896, 8.274, 18.477], [6.672, 4.562, 22.502], [-0.32, 8.512, 18.699], [4.147, 0.552, 14.097], [-0.166, 6.127, 16.153], [-0.41, 3.178, 18.75], [0.06, 1.166, 14.813], [7.304, 2.79, 18.418], [3.034, 8.384, 18.729], [1.956, 7.516, 13.676], [2.116, 3.505, 14.754], [3.63, 1.959, 15.501], [9.288, 7.031, 12.726], [8.389, 5.0, 16.917], [8.75, 5.5, 14.188], [6.718, 5.626, 18.686], [7.862, 8.52, 13.598], [9.26, 2.205, 16.775], [9.123, 9.41, 15.182], [2.928, 3.057, 18.537], [3.912, 5.045, 16.079], [4.901, 2.177, 17.402], [9.462, 0.343, 12.628]]}, "notes_on_the_results": {"known_limit": "Where our DFT code holds a lanthanide's 4f shell in the core, it uses pslibrary's PAW files with an added f projector. That projector was set by agreement with VASP, so a repeat in VASP isn't wholly independent. "}, "run_times": ["melt and quench of 2 cells with the learned potential PET-MAD, 64 runs (164 atoms): 2,121 to 5,505 s each on 4 vCPUs (AMD EPYC, Intel Xeon).", "r²SCAN relaxation in our DFT code, 128 runs (164 atoms): 119 to 1,366 s each on 16 vCPUs (AMD EPYC, Intel Xeon).", "HSE06 single point in our DFT code, 4 runs (164 atoms): 464 to 1,400 s each on 16 vCPUs (AMD EPYC, Intel Xeon)."]}